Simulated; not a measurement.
{"formula": "Nb3Sn", "space_group": "Pm-3n", "property": "Bader charges", "method": {"name": "r²SCAN, with Bader's analysis of the density", "program": "our DFT code", "known_error": "In our tests on over 100 crystals, our DFT code's and VASP's mean charges of an element differed by 0.01 e in the median, and by about 0.3 e at most, in perchlorates, where our DFT code's match a calculation with all the electrons."}, "notes": ["A Bader charge is not an oxidation state: in a salt it's usually smaller, and in an alloy it also counts how the atoms share the space.", "Our own script averages the atoms' charges, and gives any maximum of the density on a bond between two like atoms of a non-metal or metalloid to those atoms.", "Electrons between the atoms, as in an electride, count as an atom's unless the density has a maximum there.", "The values leave out spin–orbit coupling."], "caution": "The crystal's structure or ground state is in some doubt; see the notes after the results.", "structure": {"cell": {"a": 5.304}, "sites": [["Nb", "6c", 0.25, 0, 0.5], ["Sn", "2a", 0, 0, 0]], "relaxed_in": "r²SCAN", "starting_structure": "a measured one from the Crystallography Open Database"}, "values": {"mean_charges_e": {"Nb": 0.33, "Sn": -0.98}, "mean_basin_volumes_Å3": {"Nb": 17.4, "Sn": 22.3}}, "ground_state": {"method": "r²SCAN", "program": "our DFT code", "energy_above_hull_meV_per_atom": 0, "magnetic_order": "ferromagnetic", "kind_of_order_is_decided_in_this_method": false}, "notes_on_the_results": {"notes": ["The remaining notes are on the crystal's structure and ground state.", "The magnetic order is undecided, since the lowest states are too close to rank with confidence. DFT often gives a metal weak moments that the real one lacks, so this one's may not be real."]}, "run_times": {"this_property": ["Our DFT code, r²SCAN single point with Bader charges (8 atoms, 686 k-points, spin-polarised): 25 s on 4 vCPUs (AMD EPYC)."]}}